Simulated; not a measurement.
{"formula": "LiTa3O8", "space_group": "C2/c", "property": "point defect", "of": {"defect": "W on Ta's site", "site": ["Ta", "8f", 0.2406, 0.0868, 0.7463]}, "method": {"name": "r²SCAN supercell at one k-point, searched from several starting structures in PBEsol, relaxed in VASP, given its energies by single points in our DFT code, corrected for its size, and set against HSE06's band edges", "program": "VASP 6.6.1 for the supercells' structures, with our DFT code for their energies, our DFT code for the band edges and the permittivity, and pydefect 0.10.1 for the correction", "known_error": "Twenty donors' levels were 0.15 eV from measured ones on average, but the seven deeper than 0.1 eV were 0.4 off and the worst 1.4; formation energies were 0.5 eV off for Schottky and Frenkel pairs, nearly all in halides, and a like calculation of neutral oxygen vacancies was 0.8 eV off. All those tests but the oxygen vacancies' had VASP's energies for the supercells, and not our DFT code's. The cells weren't relaxed again in our DFT code, which would usually change the energies only slightly. A capture's relaxation and emission peak are more sensitive to that."}, "notes": ["Spin–orbit coupling is left out, though it is strong in the 5d shell of W, so any level or spin that involves that shell is less sure.", "The remaining notes are on the crystal's structure and ground state.", "In a wide-gap oxide of Ti, V, Nb, Ta, Mo or W, the gap in r²SCAN is typically 0 to 15% below the measured edge of absorption, by our tests."], "caution": "Some of these results are doubtful; see the notes after them.", "structure": {"cell": {"a": 9.429, "b": 11.566, "c": 5.045, "beta": 90.94}, "sites": [["Li", "4e", 0, 0.1572, 0.25], ["Ta", "4e", 0, 0.6692, 0.25], ["Ta", "8f", 0.2406, 0.0868, 0.7463], ["O", "8f", 0.1166, 0.3219, 0.0754], ["O", "8f", 0.1167, 0.1969, 0.6048], ["O", "8f", 0.1325, 0.4365, 0.5817], ["O", "8f", 0.1461, 0.0491, 0.064]], "relaxed_in": "r²SCAN", "starting_structure": "a measured one from the Crystallography Open Database"}, "values": {"host_band_gap_eV": 4.94, "stable_charges": [1, 0, -1, -2, -3], "transition_levels": [{"charges": "+1/0", "above_valence_band_eV": 4.17, "below_conduction_band_eV": 0.77}, {"charges": "0/-1", "above_valence_band_eV": 4.38, "below_conduction_band_eV": 0.56}, {"charges": "-1/-2", "above_valence_band_eV": 4.53, "below_conduction_band_eV": 0.41}, {"charges": "-2/-3", "above_valence_band_eV": 4.79, "below_conduction_band_eV": 0.15}], "formation_energy_with_fermi_level_at_valence_band_top_eV": {"+1": -3.42, "0": 0.75, "-1": 5.13, "-2": 9.66, "-3": 14.45}, "formation_energy_with_fermi_level_in_mid_gap_eV": -0.95, "growth_for_these_energies": {"favours_the_defect": "most", "chemical_potentials_from_elements_at_0_K_eV": {"W": -0.06, "Ta": -3.07}, "in_equilibrium_with": ["solid LiTaO₃ from the Materials Project", "solid WO₂ from the Materials Project", "solid W₁₈O₄₉ from the Materials Project"]}, "unpaired_electrons": {"+1": 0, "0": 1, "-1": null, "-2": 1, "-3": null}, "capture_of_a_carrier": {"charge_before": 0, "captures": "hole", "zero_phonon_line_eV": 4.17, "relaxation_energy_eV": 1.05, "mean_phonon_energy_meV": 83, "huang_rhys_factor": 12.7, "classical_barrier_to_nonradiative_capture_eV": 2.32, "emission_peak_if_radiative_eV": 3.12, "emission_width_at_300_K_eV": 0.72}}, "ground_state": {"method": "r²SCAN", "program": "our DFT code", "energy_above_hull_meV_per_atom": 0, "magnetic_order": "none"}, "notes_on_the_results": {"notes": ["Charges from +1 to −3 were calculated, in a supercell of 96 atoms whose images lie 10.1 Å apart. There, at one mean-value k-point, away from Γ, VASP relaxed 23 defect structures with PBEsol, and then, with r²SCAN, the best at each charge that the defect held. A relaxation stops, often at its first step in the second functional, once it is predicted to gain under 4 meV more in the first or 8 meV in the second, and that gain is counted. One that runs out of steps may have up to 50 meV left. The size correction (after Kumagai and Oba) uses a static permittivity of 24 to 30 by axis. Of two sites it is on the one that is lowest at a charge of +1, by 0.28 eV in PBEsol. Its other charges were started only there, and on another site its levels may differ.", "Aligned by the mean electrostatic potential, HSE06's valence-band top lies 0.70 eV below r²SCAN's, and its conduction-band bottom 0.33 eV above r²SCAN's, whose gap is 3.91 eV with the supercell's settings. These values leave out spin–orbit coupling, which narrows the ground state's gap by 0.03 eV. Unless it is said below, a deep level stays put while those edges move, so its depth changes by that edge's shift.", "The formation energies and levels are from single points in our DFT code with r²SCAN, at the same k-point, on the structures that VASP relaxed: the perfect cell's and the defect's at charges of +1, 0, −1, −2 and −3. The elements' energies are our DFT code's too, as the chemical potentials are. The structures, the spins, the orbitals that decide which states count and the relaxation that follows a capture are VASP's. So are r²SCAN's own gap and band edges above, and the energy by which the perfect crystal traps a carrier, which therefore compares only roughly with the energies here.", "At a charge of +1, it has 5 O at 1.79 to 2.01 Å, where Ta had 5 O at 1.86 to 2.08 Å. At a charge of 0, with one unpaired electron and 74% of the atoms' spin on one W, it has 6 O at 1.84 to 2.17 Å, where Ta had 6 O at 1.86 to 2.27 Å. At a charge of −1, with two unpaired electrons and 72% of the atoms' spin on one W, it has 6 O at 1.91 to 2.16 Å, where Ta had 6 O at 1.86 to 2.27 Å. At a charge of −2, with one unpaired electron and 69% of the atoms' spin on one W, it has 6 O at 1.93 to 2.23 Å, where Ta had 6 O at 1.86 to 2.27 Å, and lies 0.4 Å off the site. At a charge of −3, it has 6 O at 1.92 to 2.27 Å, where Ta had 6 O at 1.86 to 2.27 Å, and lies 0.4 Å off the site.", "At a charge of 0 the defect can capture a hole from the valence-band top, which frees 4.17 eV. The atoms then move, by 2.7 amu^½ Å in mass-weighted distance, and give 1.05 eV to phonons, so the emission peaks at 3.12 eV. Of that relaxation, 0.34 eV is the correction for the cell's size, mostly for the ions' polarisation beyond it. The motion and its forces are only those within the cell. By the forces that set off that motion, the phonons' mean energy is 83 meV, and so the Huang–Rhys factor is 13. That makes the band 0.69 eV wide at half its height in the cold, and 0.72 eV at 300 K. The two states' parabolas cross 2.3 eV up, which is the classical barrier to capture without light. Any error in HSE06's gap passes into these energies. Stiff modes rule the phonons' mean energy, so the Huang–Rhys factor is a lower bound. This isn't the light of a transition within W's own d or f shells, which wasn't calculated. The hole is taken from its band's edge, though by this method it first traps itself in this crystal, by 0.77 eV, which would lower the zero-phonon line by as much. In our tests in GaN, this method's emission peaks were 0.15 to 0.9 eV too low.", "Where W has a partly filled d or f shell, its levels are less sure, since r²SCAN misplaces such a shell. The spin isn't settled, since with no unpaired electrons the charge of −1 lies only about 0.10 eV higher than with two; and with two unpaired electrons the charge of −3 lies only about 0.01 eV higher than with none. That near the conduction-band bottom, and at so high a charge, (−2/−3) may not lie in the gap at all, given the error of the correction for the cell's size.", "O₂ is taken as no richer than at 1000 K and 1 bar, and all else is at 0 K. With the Fermi level less than 3.42 eV above the valence-band top, or less than 0.12 eV below the conduction-band bottom, its energy is below zero, so it would form until it had pushed the Fermi level back.", "The level (−2/−3) lies inside r²SCAN's own conduction band, and would leave the gap if it moved with that edge to HSE06's. The charges 0 and −1 are stable by 0.10 eV at most, which is within this method's error, so they may not all be stable. Each charge's spin was chosen at a k-point that splits degenerate levels, and in PBEsol unless another came close there, so a higher one may be the true one. Only the nearest neighbours are listed, so longer bonds may be left out. In such a compound of Ta, HSE06's gap may be too wide as well as too narrow, and the levels' depths err with it. The edges' error also passes into the formation energies of charged states, and of those with a shallow or localised carrier.", "The remaining notes are on the crystal's structure and ground state.", "The crystal's relaxation moved far from the starting structure."]}, "run_times": {"this_property": ["Our DFT code, r²SCAN single point (24 atoms, 36 k-points): 11 s on 4 vCPUs (AMD EPYC).", "Our DFT code, HSE06 single point with band energies (24 atoms, 24 k-points, bands at 3 k-points): 90 s on 16 vCPUs (AMD EPYC).", "Our DFT code, r²SCAN single point with band energies (24 atoms, 90 k-points, bands at 4 k-points): 9 s on 16 vCPUs (AMD EPYC).", "Our DFT code, r²SCAN DFPT Γ-point phonons, permittivity and Born charges with their ground state (24 atoms, 36 k-points, further k-points of its own for the field's response): 46 s on 16 vCPUs (AMD EPYC).", "pydefect, finite-size charge corrections, 28 runs: 2 to 4 s each on 4 vCPUs, summing to 67 s.", "Our DFT code, r²SCAN single point, 6 runs (96 atoms, 1 k-point): from 20 s to 4.5 min (spin-polarised, charged cell) on 4 vCPUs (Intel Xeon), summing to 12 min.", "Its runs, timed or not, include those on the perfect crystal, and any on an element, but not those behind its hull of competing phases."]}}